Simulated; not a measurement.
{"formula": "C3H4CdIN3S", "space_group": "P2_1/c", "property": "refractive index and optical absorption", "method": {"name": "r²SCAN+rVV10 by independent particles, moved to HSE06's gap, without excitons, local fields, phonons or spin–orbit coupling", "program": "dft", "known_error": "In our tests on 54 crystals with direct gaps over 1.2 eV, it missed the refractive index measured below the gap by 3% on average, while Abbe numbers were about a quarter too high, and absorption near the edge was often only half the measured."}, "notes": ["Local fields would lower the index and the absorption most for light polarised perpendicular to its chains. If p, d or f levels of I form a band edge, spin–orbit coupling mixes them, which can brighten a weak or forbidden transition, though not one that parity forbids, and can shrink the spread between polarisations.", "The remaining notes are on the crystal's structure and ground state.", "The gap in r²SCAN+rVV10 is typically 20 to 30% too narrow, by our tests."], "caution": "Some of these results are doubtful; see the notes after them.", "structure": {"cell": {"a": 6.955, "b": 9.993, "c": 12.83, "beta": 117.94}, "sites": [["Cd", "4e", 0.1635, 0.0649, 0.4029], ["C", "4e", 0.2451, 0.7489, 0.6524], ["C", "4e", 0.3758, 0.7044, 0.0323], ["C", "4e", 0.4601, 0.0954, 0.8365], ["N", "4e", 0.1391, 0.6462, 0.0912], ["N", "4e", 0.2202, 0.6166, 0.015], ["N", "4e", 0.3938, 0.7095, 0.6193], ["H", "4e", 0.2207, 0.701, 0.7205], ["H", "4e", 0.3007, 0.1246, 0.8251], ["H", "4e", 0.4497, 0.0652, 0.7526], ["H", "4e", 0.4764, 0.5125, 0.601], ["S", "4e", 0.4759, 0.2883, 0.0432], ["I", "4e", 0.0699, 0.0936, 0.1738]], "relaxed_in": "r²SCAN+rVV10", "starting_structure": "a measured one from the Crystallography Open Database"}, "values": {"refractive_index_at_long_wavelengths": 1.85, "electronic_permittivity": 3.42, "refractive_index_at_589_nm": 1.9, "refractive_index_at_589_nm_by_polarisation": {"along b": 1.84, "at 47° from a": 1.85, "at 19° from c": 1.99}, "birefringence_at_long_wavelengths": 0.143, "birefringence_at_589_nm": 0.156, "abbe_number": 25, "onset_of_direct_absorption_at_1_per_μm_eV": 4.77, "onset_above_band_gap_eV": 0.1, "onset_of_direct_absorption_at_10_per_μm_eV": 4.96, "direct_absorption_at_589_nm_per_μm": 0, "efficiency_of_an_ideal_solar_cell_0.5_μm_thick_by_direct_absorption_percent": 0.0}, "ground_state": {"method": "r²SCAN+rVV10", "program": "dft", "energy_above_hull_meV_per_atom": 226, "magnetic_order": "none"}, "notes_on_the_results": {"notes": ["Every transition is moved up by 0.77 eV, which makes the least direct gap 4.67 eV, as in HSE06. That is also its band gap.", "The transition across r²SCAN+rVV10's least direct gap, at Γ, is forbidden or nearly so: its Kane energy 2|p|²/m is under 0.01 eV. The first transition at that point whose mean Kane energy is 1 eV or more lies 0.22 eV higher.", "Some polarisation reaches 1 per μm at 4.74 eV, and at 4.90 eV all of them do, a spread of 0.16 eV. The first polarisation lies along b and the last along c, 90° apart.", "Up to 12 eV, the mean ε₂, smoothed by 0.1 eV, has peaks of 4.0 at 5.4 eV, 4.5 at 7.6 eV, 4.3 at 8.2 eV and 2.8 at 10.2 eV.", "Spin–orbit coupling, which is left out, narrows the least direct gap by 0.06 eV, and may move the onsets by as much.", "The onsets share the error of HSE06's gap. In our tests on crystals other than halides to which it gave 4 to 6 eV, HSE06 missed 14 measured band gaps by 0.4 eV on average, nearly always too narrow, and 28 edges of absorption by as much, either way."]}, "run_times": {"this_property": ["HSE06 single point with band energies (52 atoms, 12 k-points, bands at 6 k-points): 41 s on 32 vCPUs (AMD EPYC).", "r²SCAN+rVV10 single point with independent-particle optics (52 atoms, 24 k-points, 12-point k-mesh for the optics, 312 bands, k·p interpolation between the k-points): 36 s on 16 vCPUs (AMD EPYC).", "r²SCAN+rVV10 single point with independent-particle optics (52 atoms, 24 k-points, 1 k-point for the optics, 92 empty bands): 43 s on 16 vCPUs (AMD EPYC).", "Together these used 43 vCPU-minutes."]}}